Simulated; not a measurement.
{"formula": "Sc6Rh5Ag", "space_group": "Immm", "property": "electric field gradients and quadrupole couplings", "method": {"name": "r²SCAN", "program": "dft", "known_error": "In our tests on 74 crystals, 83 quadrupole couplings of various elements lay typically 10% from the measured ones, and within 25% four times in five, though small ones can be far off."}, "notes": ["The gradients are for atoms at rest. Vzz is the tensor's principal value of largest size. A coupling is the size of eQVzz/h, for the isotope's tabulated quadrupole moment Q (Stone, IAEA, INDC(NDS)-0833, 2021). A site's number counts its element's sites in the structure's order."], "caution": "Some of these results are doubtful; see the notes after them.", "values": {"sites": {"Sc1": {"Vzz_1e21_V_per_m2": -1.17, "asymmetry": 0.41, "Vzz_axis": "along c", "isotope": "45Sc", "quadrupole_coupling_size_MHz": 6.22, "highest_NQR_line_MHz": 1.31}, "Sc2": {"Vzz_1e21_V_per_m2": 0.78, "asymmetry": 0.69, "Vzz_axis": "at 13° to its shortest bond (to Rh)", "isotope": "45Sc", "quadrupole_coupling_size_MHz": 4.13, "highest_NQR_line_MHz": 0.841}, "Rh1": {"Vzz_1e21_V_per_m2": -1.94, "asymmetry": 0.4}, "Rh2": {"Vzz_1e21_V_per_m2": -0.93, "asymmetry": 0.88}, "Rh3": {"Vzz_1e21_V_per_m2": -1.45, "asymmetry": 0.17}, "Ag": {"Vzz_1e21_V_per_m2": -0.64, "asymmetry": 0.32}}}, "structure": {"cell": {"a": 4.608, "b": 6.425, "c": 13.829}, "sites": [["Sc", "4g", 0, 0.2415, 0], ["Sc", "8l", 0, 0.2537, 0.3295], ["Rh", "2b", 0, 0.5, 0.5], ["Rh", "4i", 0, 0, 0.1658], ["Rh", "4j", 0.5, 0, 0.3338], ["Ag", "2c", 0.5, 0.5, 0]], "relaxed_in": "r²SCAN", "starting_structure": "a calculated one from the Alexandria database"}, "ground_state": {"method": "r²SCAN", "program": "dft", "energy_above_hull_meV_per_atom": 26, "magnetic_order": "none"}, "notes_on_the_results": {"notes": ["At Sc2, a coarser mesh of k-points changes the gradient by 7%.", "At Rh1, Rh2, Rh3 and Ag, a coarser mesh of k-points may change the gradient by up to a quarter, or by 0.04 × 10²¹ V/m² where it is small.", "Where the asymmetry is near 1, Vzz's sign and axis say little."]}, "run_times": {"this_property": ["r²SCAN single point with electric field gradients, 2 runs (12 atoms): 7 s (480 k-points) and 14 s (960 k-points) on 16 vCPUs (AMD EPYC)."]}}